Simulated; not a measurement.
{"formula": "CdZnSe2", "space_group": "Cm", "property": "point defect", "of": {"defect": "F on Se's site", "site": ["Se", "2a", 0.4381, 0, 0.7878]}, "method": {"name": "r²SCAN+rVV10 supercell at one k-point, searched from several starting structures in PBEsol, corrected for its size, and set against HSE06's band edges", "program": "VASP 6.6.1, with our DFT code for the band edges and the permittivity, and pydefect 0.10.1 for the correction", "known_error": "Twenty donors' levels were 0.15 eV from measured ones on average, but the seven deeper than 0.1 eV were 0.4 off and the worst 1.4; formation energies were 0.5 eV off for Schottky and Frenkel pairs, nearly all in halides, and a like calculation of neutral oxygen vacancies was 0.8 eV off."}, "notes": ["Charges from +1 to −1 were calculated, in a supercell of 48 atoms whose images lie 11.0 Å apart. There, at one mean-value k-point, away from Γ, VASP relaxed twelve defect structures with PBEsol, and then, with r²SCAN+rVV10, the best at each charge that the defect held. A relaxation stops, often at its first step in the second functional, once it is predicted to gain under 4 meV more in the first or 8 meV in the second, and that gain is counted. One that runs out of steps may have up to 50 meV left. The size correction (after Kumagai and Oba) uses a static permittivity of 9.7 to 9.8 by axis. Of three sites it is on the one that is lowest at a charge of +1, by 0.10 and 0.38 eV in PBEsol. Its other charges were started only there, and on another site its levels may differ. Of the four sites that Se has, only three were calculated.", "F₂ is taken as no richer than at 1000 K and 1 bar, and all else is at 0 K.", "Only the nearest neighbours are listed, so longer bonds may be left out.", "The remaining notes are on the crystal's structure and ground state.", "The gap in r²SCAN+rVV10 is typically 20 to 30% too narrow, by our tests."], "values": {"host_band_gap_eV": 1.85, "stable_charges": [1, -1], "transition_levels": [{"charges": "+1/-1", "above_valence_band_eV": 1.5, "below_conduction_band_eV": 0.34}], "formation_energy_with_fermi_level_at_valence_band_top_eV": {"+1": 0.0, "0": 1.62, "-1": 3.01}, "formation_energy_with_fermi_level_in_mid_gap_eV": 0.93, "growth_for_these_energies": {"favours_the_defect": "most", "chemical_potentials_from_elements_at_0_K_eV": {"F": -3.83, "Se": -1.45}, "in_equilibrium_with": ["the phases into which the crystal would decompose, in its place", "elemental Cd", "solid ZnF₂ from the Materials Project"]}, "capture_of_a_carrier": {"charge_before": -1, "captures": "hole", "zero_phonon_line_eV": 1.39, "relaxation_energy_eV": 0.61, "mean_phonon_energy_meV": 17, "huang_rhys_factor": 35.8, "classical_barrier_to_nonradiative_capture_eV": 0.25, "emission_peak_if_radiative_eV": 0.78, "emission_width_at_300_K_eV": 0.43}}, "structure": {"cell": {"a": 13.726, "b": 4.123, "c": 7.23, "beta": 99.62}, "sites": [["Cd", "2a", 0, 0, 0], ["Cd", "2a", 0.2438, 0, 0.7335], ["Zn", "2a", 0.4926, 0, 0.484], ["Zn", "2a", 0.7485, 0, 0.2447], ["Se", "2a", 0.1949, 0, 0.0709], ["Se", "2a", 0.4381, 0, 0.7878], ["Se", "2a", 0.6731, 0, 0.5285], ["Se", "2a", 0.9295, 0, 0.3179]], "relaxed_in": "r²SCAN+rVV10", "starting_structure": "a calculated one from the Alexandria database"}, "ground_state": {"method": "r²SCAN+rVV10", "program": "our DFT code", "energy_above_hull_meV_per_atom": 10, "magnetic_order": "none"}, "notes_on_the_results": {"notes": ["Aligned by the mean electrostatic potential, HSE06's valence-band top lies 0.29 eV below r²SCAN+rVV10's, and its conduction-band bottom 0.25 eV above r²SCAN+rVV10's, whose gap is 1.30 eV with the supercell's settings. Unless it is said below, a deep level stays put while those edges move, so its depth changes by that edge's shift.", "The level (+1/−1) takes more than one electron at once (negative U), and there the charge 0 lies 0.11 eV higher.", "At a charge of +1, it has 1 Zn at 2.07 Å and 2 Cd at 2.54 to 2.63 Å, where Se had 1 Zn at 2.44 Å and 3 Cd at 2.63 Å (of which 1 Cd is now 2.90 Å away). At a charge of −1, it has 1 Zn at 1.94 Å and 2 Cd at 2.32 to 2.52 Å, where Se had 1 Zn at 2.44 Å and 3 Cd at 2.63 Å (of which 1 Cd is now 2.95 Å away), and lies 1.0 Å off the site, and 2 Cd atoms have moved 0.7 Å towards the defect's site.", "These energies put the crystal 10 meV per atom above its competing phases of other formulas, which is within the functional's error, so it is taken as level with them, which narrows the chemical potentials' range or fixes them.", "At a charge of −1 the defect can capture a hole from the valence-band top, which frees 1.39 eV. The atoms then move, by 8.1 amu^½ Å in mass-weighted distance, and give 0.61 eV to phonons, so the emission peaks at 0.78 eV. Of that relaxation, 0.08 eV is the correction for the cell's size, mostly for the ions' polarisation beyond it. The motion and its forces are only those within the cell. By the forces that set off that motion, the phonons' mean energy is 17 meV, and so the Huang–Rhys factor is 36. That makes the band 0.24 eV wide at half its height in the cold, and 0.43 eV at 300 K. The two states' parabolas cross 0.25 eV up, which is the classical barrier to capture without light. Any error in HSE06's gap passes into these energies. This capture is at the level (0/−1), 1.39 eV above the valence-band top and 0.46 eV below the conduction-band bottom. That isn't among the levels above, since the state at a charge of 0 misses being stable by 0.11 eV where it comes nearest. In that state, with one unpaired electron and 38% of the atoms' spin on two Cd, it has 1 Zn at 2.02 Å and 3 Cd at 2.35 to 2.68 Å, where Se had 1 Zn at 2.44 Å and 3 Cd at 2.63 Å, and lies 0.6 Å off the site. Stiff modes rule the phonons' mean energy, so the Huang–Rhys factor is a lower bound. In our tests in GaN, this method's emission peaks were 0.15 to 0.9 eV too low.", "The remaining notes are on the crystal's structure and ground state.", "Another structure of this formula, one built by analogy in space group I-42d, lies 5 meV per atom below the crystal."]}, "run_times": {"this_property": ["Our DFT code, r²SCAN single point, 2 runs (8 atoms): 9 s (48 k-points) and 24 s (200 k-points) on 4 vCPUs (AMD EPYC).", "Our DFT code, r²SCAN single point with band energies, 3 runs (8 atoms): from 8 s (48 k-points, bands at 5 k-points) to 26 s (48 k-points, bands at 108 k-points) on 4 vCPUs (AMD EPYC), summing to 51 s.", "Our DFT code, HSE06 single point (8 atoms, 80 k-points): 1.8 min on 16 vCPUs (AMD EPYC).", "Our DFT code, r²SCAN DFPT Γ-point phonons, permittivity and Born charges with their ground state (8 atoms, 128 k-points, 363-point k-mesh for the density and further k-points of its own for the field's response): 2.2 min on 16 vCPUs (AMD EPYC).", "pydefect, finite-size charge corrections, 12 runs: 2 to 3 s each on 4 vCPUs (Intel Xeon), summing to 28 s.", "Its runs, timed or not, include those on the perfect crystal, and any on an element, but not those behind its hull of competing phases."]}}